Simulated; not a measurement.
{"material": "Au(001) on CdF₂(111) (fluorite structure)", "family": "metal films on oxides and halides", "design": {"metal": "Au(001)", "substrate": "CdF2(111)"}, "interface": "Au(001) on CdF₂(111) (fluorite structure)", "metal_structure": "fcc", "model": "A clean film on a clean face, at 0 K. It is strained to a common cell with at least six of its atoms to a layer, and never to a smaller one or a multiple of that, even where the two lattices match, so it usually meets the face at many different sites. The work of adhesion is the work to part them, or twice the metal's surface energy if that is less. The contact angle follows from it by the Young–Dupré equation.", "method": "r²SCAN+rVV10 with PAW at 450 eV, in the DFT code. The learned potential PET-MAD searched for the face's reconstruction and the film's placing, and DFT relaxed the lowest that it found, with the ceramic's lower half held and the film's outer layers rigid. There is no dipole correction. Each material's crystal and surface energy, and an insulator's band edges, were calculated once beforehand, and aren't among this design's timed runs.", "check_against_measurements": {"summary": "The work of adhesion was compared with published wetting, mostly read at second hand (Harding 1970, Ogino 1973, Li 1992, Gladkikh 2015, and others). Nearly all is of liquid drops, whose works were divided by 0.78, the median ratio of the liquids' measured tensions to the calculated surface energies. On 46 pairs, changes were 0.73 J/m² off, against 0.84 for predicting none, but changes of substrate alone were no better than predicting none, and Fe, Co and Ni on silica came out about 1 J/m² too low. So the least change is supported only for a change of metal. A single contact angle, fitted to all pairs, does better, at 0.60. Pairs that reacted in the laboratory were left out, though some are allowed here, such as Ti on MgO. The angle was not scored, and the height and the barrier are unchecked. Three pairs that were found later, on Y₂O₃ and BaTiO₃, were missed by 0.4 to 0.6 J/m², and leave those figures nearly as they are. Only 16 of the listed crystals were compared, so the rest are unchecked, as are films of Sb, Bi and compounds.", "properties": {"work of adhesion": {"bar": "missed, with an error in a change of 0.73 J/m² where at most 0.45 was allowed, and 73% of signs right where 80% were needed", "least_change_taken_as_resolved": "0.8 J/m²"}}, "failed": {"a work of adhesion's change between two substrates": "an error in a change of 0.68 J/m², against a bar of 0.45 and 0.60 for predicting no change"}}, "work_of_adhesion_J_per_m2": 0.65, "work_to_part_J_per_m2": 0.65, "work_to_part_before_sides_relax_J_per_m2": 0.67, "work_to_part_by_PET_MAD_J_per_m2": 0.35, "given_back_as_sides_relax_J_per_m2": {"film": 0.0, "ceramic": 0.01}, "contact_angle_degrees": 122, "metal_surface_energy_J_per_m2": 1.39, "ceramic_surface_energy_mean_of_both_faces_J_per_m2": 0.61, "first_layer_above_highest_ceramic_atom_angstrom": 2.4, "first_layer_to_nearest_ceramic_atom": {"Au–F": {"least_angstrom": 2.53, "mean_angstrom": 2.8, "film_atoms": 12, "film_atoms_near_the_least": 6, "near_means_within_angstrom": 0.35}, "Au–Cd": {"least_angstrom": 3.13, "mean_angstrom": 3.46, "film_atoms": 12, "film_atoms_near_the_least": 6, "near_means_within_angstrom": 0.35}}, "in_the_top_angstrom_of_a_cell_of_the_bare_face": "1 F and 1 Cd", "area_angstrom2": 99.7, "film_principal_strains": [0.0415, -0.0512], "angle_as_laid_between_film_shortest_in_plane_bond_and_face_shortest_repeat_degrees": 5.2, "k_mesh": [4, 2, 1], "electron_barrier_with_HSE06_edges_eV": 1.09, "ceramic_HSE06_gap_on_its_mesh_eV": 5.28, "barrier_range_over_the_middle_atoms_eV": 0.15, "barrier_definition": "The bulk's HSE06 conduction edge, lined up on the electrostatic potential at the slab's middle atoms, less the slab's r²SCAN+rVV10 Fermi level. The range is the span of those atoms' line-ups. That span is between single sites of a thin, relaxed slab, and isn't the mean's error. In 173 test designs the innermost atoms alone moved the mean by at most about 0.25 eV.", "bulk_HSE06_and_r2SCAN_edges_seconds_on_16_CPUs": 9, "crystals": ["CdF₂ is indexed in Fm-3m, with a = 5.364 Å, as DFT relaxed it. It started from the Crystallography Open Database's entry 9009006, which PET-MAD relaxed first."], "structure_relaxed_by_PET_MAD": {"cell_angstrom": [[5.69, 3.285, 0.0], [-7.586, 13.14, 0.0], [0.0, 0.0, 27.563]], "elements": ["F", "F", "F", "F", "F", "F", "F", "F", "Cd", "Cd", "Cd", "Cd", "Cd", "Cd", "Cd", "Cd", "F", "F", "F", "F", "F", "F", "F", "F", "F", "F", "F", "F", "F", "F", "F", "F", "Cd", "Cd", "Cd", "Cd", "Cd", "Cd", "Cd", "Cd", "F", "F", "F", "F", "F", "F", "F", "F", "F", "F", "F", "F", "F", "F", "F", "F", "Cd", "Cd", "Cd", "Cd", "Cd", "Cd", "Cd", "Cd", "F", "F", "F", "F", "F", "F", "F", "F", "Au", "Au", "Au", "Au", "Au", "Au", "Au", "Au", "Au", "Au", "Au", "Au", "Au", "Au", "Au", "Au", "Au", "Au", "Au", "Au", "Au", "Au", "Au", "Au", "Au", "Au", "Au", "Au", "Au", "Au", "Au", "Au", "Au", "Au", "Au", "Au", "Au", "Au", "Au", "Au", "Au", "Au", "Au", "Au", "Au", "Au", "Au", "Au"], "positions_angstrom": [[-1.899, 12.043, 5.5], [-5.692, 12.043, 5.5], [-0.002, 8.758, 5.5], [-3.796, 8.758, 5.5], [1.894, 5.473, 5.5], [-1.899, 5.473, 5.5], [-3.796, 15.328, 5.5], [-0.002, 2.188, 5.5], [-3.796, 10.948, 6.283], [-1.899, 14.232, 6.283], [-1.899, 7.662, 6.283], [-0.002, 10.948, 6.283], [-0.002, 4.377, 6.283], [1.894, 7.662, 6.283], [-5.692, 14.232, 6.283], [3.791, 4.377, 6.283], [-0.002, 13.138, 7.06], [-3.795, 13.138, 7.06], [1.894, 9.853, 7.06], [-1.899, 9.853, 7.06], [3.791, 6.568, 7.06], [-0.002, 6.568, 7.06], [-1.899, 16.423, 7.06], [1.894, 3.282, 7.06], [-3.794, 10.949, 8.609], [-1.897, 14.234, 8.609], [-1.897, 7.664, 8.609], [-0.001, 10.949, 8.609], [-0.001, 4.379, 8.609], [1.896, 7.664, 8.609], [-5.691, 14.234, 8.609], [3.792, 4.379, 8.609], [-5.69, 9.855, 9.387], [-3.793, 13.14, 9.387], [-3.793, 6.57, 9.387], [-1.897, 9.855, 9.387], [-1.897, 3.285, 9.387], [-0.0, 6.57, 9.387], [0.0, 0.0, 9.387], [1.897, 3.285, 9.387], [-1.895, 12.048, 10.217], [-5.694, 12.046, 10.226], [0.003, 8.757, 10.216], [-3.79, 8.756, 10.212], [1.896, 5.48, 10.208], [-1.896, 5.477, 10.213], [-3.796, 15.324, 10.22], [-0.002, 2.191, 10.213], [0.012, 13.14, 11.787], [-3.803, 13.127, 11.796], [1.895, 9.845, 11.783], [-1.882, 9.853, 11.778], [3.794, 6.579, 11.78], [-0.002, 6.573, 11.784], [-1.916, 16.421, 11.786], [1.9, 3.293, 11.776], [-1.888, 12.049, 12.504], [-5.699, 12.049, 12.527], [-0.006, 8.756, 12.512], [-3.782, 8.754, 12.492], [1.898, 5.48, 12.483], [-1.906, 5.483, 12.5], [-3.802, 15.322, 12.519], [0.001, 2.185, 12.492], [-3.763, 10.927, 13.35], [-1.895, 14.226, 13.342], [-1.905, 7.66, 13.368], [0.015, 10.943, 13.358], [-0.001, 4.385, 13.334], [1.891, 7.658, 13.368], [-5.71, 14.249, 13.345], [3.781, 4.402, 13.361], [0.394, 15.225, 15.806], [-1.33, 12.772, 15.817], [2.651, 13.621, 15.808], [-1.824, 16.832, 15.816], [2.133, 17.68, 15.804], [-2.323, 20.918, 15.828], [-4.042, 18.476, 15.824], [-0.085, 19.297, 15.827], [-4.494, 22.613, 15.833], [-6.282, 20.095, 15.821], [-6.651, 24.324, 15.802], [-2.704, 25.141, 15.815], [2.375, 15.64, 17.908], [0.645, 13.184, 17.905], [-1.093, 10.725, 17.894], [0.158, 17.267, 17.899], [-1.578, 14.809, 17.906], [-0.326, 21.369, 17.899], [-2.063, 18.901, 17.91], [-3.797, 16.443, 17.908], [-2.525, 23.029, 17.896], [-4.275, 20.548, 17.886], [-4.728, 24.689, 17.882], [-6.469, 22.218, 17.898], [0.397, 15.227, 20.013], [-1.341, 12.763, 20.013], [2.61, 13.584, 20.013], [-1.815, 16.87, 20.013], [2.136, 17.691, 20.013], [-2.29, 20.976, 20.013], [-4.028, 18.512, 20.013], [-0.077, 19.333, 20.013], [-4.502, 22.618, 20.013], [-6.241, 20.154, 20.013], [-6.715, 24.261, 20.013], [-2.764, 25.082, 20.013], [2.373, 15.638, 22.063], [0.634, 13.174, 22.063], [-1.104, 10.71, 22.063], [0.16, 17.28, 22.063], [-1.578, 14.816, 22.063], [-0.314, 21.386, 22.063], [-2.052, 18.923, 22.063], [-3.791, 16.459, 22.063], [-2.526, 23.029, 22.063], [-4.265, 20.565, 22.063], [-4.739, 24.671, 22.063], [-6.478, 22.208, 22.063]]}, "structure_relaxed_by_DFT": {"cell_angstrom": [[5.69, 3.285, 0.0], [-7.586, 13.14, 0.0], [0.0, 0.0, 27.563]], "elements": ["F", "F", "F", "F", "F", "F", "F", "F", "Cd", "Cd", "Cd", "Cd", "Cd", "Cd", "Cd", "Cd", "F", "F", "F", "F", "F", "F", "F", "F", "F", "F", "F", "F", "F", "F", "F", "F", "Cd", "Cd", "Cd", "Cd", "Cd", "Cd", "Cd", "Cd", "F", "F", "F", "F", "F", "F", "F", "F", "F", "F", "F", "F", "F", "F", "F", "F", "Cd", "Cd", "Cd", "Cd", "Cd", "Cd", "Cd", "Cd", "F", "F", "F", "F", "F", "F", "F", "F", "Au", "Au", "Au", "Au", "Au", "Au", "Au", "Au", "Au", "Au", "Au", "Au", "Au", "Au", "Au", "Au", "Au", "Au", "Au", "Au", "Au", "Au", "Au", "Au", "Au", "Au", "Au", "Au", "Au", "Au", "Au", "Au", "Au", "Au", "Au", "Au", "Au", "Au", "Au", "Au", "Au", "Au", "Au", "Au", "Au", "Au", "Au", "Au"], "positions_angstrom": [[-1.899, 12.043, 5.5], [-5.692, 12.043, 5.5], [-0.002, 8.758, 5.5], [-3.796, 8.758, 5.5], [1.894, 5.473, 5.5], [-1.899, 5.473, 5.5], [-3.796, 15.328, 5.5], [-0.002, 2.188, 5.5], [-3.796, 10.948, 6.283], [-1.899, 14.232, 6.283], [-1.899, 7.662, 6.283], [-0.002, 10.948, 6.283], [-0.002, 4.377, 6.283], [1.894, 7.662, 6.283], [-5.692, 14.232, 6.283], [3.791, 4.377, 6.283], [-0.002, 13.138, 7.06], [-3.795, 13.138, 7.06], [1.894, 9.853, 7.06], [-1.899, 9.853, 7.06], [3.791, 6.568, 7.06], [-0.002, 6.568, 7.06], [-1.899, 16.423, 7.06], [1.894, 3.282, 7.06], [-3.794, 10.949, 8.609], [-1.897, 14.234, 8.609], [-1.897, 7.664, 8.609], [-0.001, 10.949, 8.609], [-0.001, 4.379, 8.609], [1.896, 7.664, 8.609], [-5.691, 14.234, 8.609], [3.792, 4.379, 8.609], [-5.69, 9.855, 9.387], [-3.793, 13.14, 9.387], [-3.793, 6.57, 9.387], [-1.897, 9.855, 9.387], [-1.897, 3.285, 9.387], [0.0, 6.57, 9.387], [0.0, 0.0, 9.387], [1.897, 3.285, 9.387], [-1.896, 12.047, 10.175], [-5.692, 12.046, 10.185], [0.004, 8.755, 10.175], [-3.791, 8.755, 10.168], [1.895, 5.482, 10.167], [-1.894, 5.476, 10.178], [-3.795, 15.325, 10.178], [-0.002, 2.192, 10.166], [0.012, 13.14, 11.726], [-3.802, 13.134, 11.734], [1.895, 9.846, 11.724], [-1.884, 9.851, 11.713], [3.796, 6.578, 11.724], [-0.005, 6.572, 11.733], [-1.912, 16.424, 11.721], [1.902, 3.293, 11.71], [-1.888, 12.053, 12.512], [-5.694, 12.053, 12.547], [-0.006, 8.758, 12.524], [-3.786, 8.756, 12.499], [1.901, 5.475, 12.491], [-1.903, 5.482, 12.521], [-3.799, 15.322, 12.536], [0.004, 2.179, 12.492], [-3.76, 10.931, 13.245], [-1.89, 14.236, 13.251], [-1.913, 7.667, 13.278], [0.006, 10.942, 13.253], [0.014, 4.374, 13.233], [1.898, 7.657, 13.268], [-5.715, 14.259, 13.26], [3.784, 4.394, 13.256], [0.382, 15.225, 15.65], [-1.345, 12.76, 15.665], [2.646, 13.605, 15.689], [-1.825, 16.848, 15.669], [2.12, 17.688, 15.649], [-2.33, 20.936, 15.714], [-4.044, 18.494, 15.696], [-0.089, 19.314, 15.686], [-4.505, 22.604, 15.675], [-6.289, 20.092, 15.694], [-6.653, 24.32, 15.678], [-2.711, 25.127, 15.666], [2.37, 15.639, 17.713], [0.639, 13.186, 17.715], [-1.09, 10.726, 17.712], [0.158, 17.266, 17.714], [-1.585, 14.804, 17.713], [-0.324, 21.367, 17.721], [-2.06, 18.902, 17.724], [-3.793, 16.444, 17.718], [-2.534, 23.029, 17.718], [-4.281, 20.55, 17.713], [-4.726, 24.684, 17.706], [-6.472, 22.215, 17.71], [0.396, 15.223, 19.779], [-1.343, 12.759, 19.779], [2.608, 13.581, 19.779], [-1.817, 16.866, 19.779], [2.134, 17.687, 19.779], [-2.291, 20.972, 19.779], [-4.03, 18.508, 19.779], [-0.078, 19.329, 19.779], [-4.504, 22.614, 19.779], [-6.242, 20.151, 19.779], [-6.716, 24.257, 19.779], [-2.765, 25.078, 19.779], [2.372, 15.634, 21.829], [0.633, 13.17, 21.829], [-1.106, 10.706, 21.829], [0.159, 17.276, 21.829], [-1.58, 14.812, 21.829], [-0.315, 21.382, 21.829], [-2.054, 18.919, 21.829], [-3.792, 16.455, 21.829], [-2.528, 23.025, 21.829], [-4.267, 20.561, 21.829], [-4.741, 24.668, 21.829], [-6.479, 22.204, 21.829]]}, "run_times": ["search of a film's placings with PET-MAD (120 atoms): 51 s on 16 vCPUs (Intel Xeon).", "r²SCAN+rVV10 relaxation of a slab, 5 runs (48 to 120 atoms): 48 to 347 s each on 16 vCPUs (AMD EPYC).", "r²SCAN+rVV10 levels of a slab (120 atoms): 107 s on 16 vCPUs (Intel Xeon)."]}